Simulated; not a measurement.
{"material": "amorphous Ge₁₇In₆Ga₅Te₇₂", "family": "selector and phase-change alloys", "design": {"base": "Te", "second": "Ga", "second_percent": 5, "third": "In", "third_percent": 6, "fourth": "Ge", "fourth_percent": 17}, "nominal_atomic_percent": {"Ga": 5.0, "Ge": 17.0, "In": 6.0, "Te": 72.0}, "method": "One cell of this glass, which learned potentials quenched from the melt and DFT then relaxed. One cell's values scatter about the glass's. The melts were cooled under a load, which was chosen to bring six trial glasses near their measured densities. So fast a quench leaves more disorder than a real glass has, and the composition may really crystallise or unmix. VASP then calculated the cells in r²SCAN+rVV10 at one k-point, without spin. A cell counts as relaxed if no force is over 0.15 eV/Å. A learned potential proposes how the ions follow a strain or a field, and directions in which it slides are pinned. That can leave one cell's modulus a fifth too high. The moduli are Voigt's averages, an upper bound. Neighbours are counted within 0.4 Å of the sum of their covalent radii but not across four-membered rings, and their means are over the atoms. The mean bond length averages each kind of bond's median. The formation energy is from the elements' crystals and molecules, whose runs had their own cutoff and k-meshes, with no correction. The electrons' responses are plain r²SCAN's. The spectrum is of independent electrons on a finer mesh, with the empty bands raised by HSE06's shift. Tauc's line is fitted where α is 100,000 to 400,000 per cm. The index is at 1550 nm, from that spectrum alone. The index leaves out the defects' absorption, below the Tauc gap or under 0.25 eV in r²SCAN. A nearly gapless cell's index can be a fifth from the others'.", "check_against_measurements": {"summary": "Against measurements on chalcogenide films and glasses, this method's mean error, and its root-mean-square error in a change, were: density 3% low and 4% (32 cases, and 1 with no value); Young's modulus 14% low and 20% (32 cases); index 7% high and 11% (18 cases); dielectric constant κ 4% high and 24% (8 cases, and 2 with no value); Tauc gap 22% low and 29% (27 cases). Over amorphous materials of all sorts, they were 1% high and 2% for 50 bond lengths, and 1% high and 13% for 53 coordination numbers. Between like materials the Tauc gap did no better than predicting no change. There were too few cases to judge dielectric constant κ. No formation energy or thermal conductivity was compared.", "properties": {"density": {"bar": "met", "least_change_taken_as_resolved": "10%"}, "Young's modulus": {"bar": "missed, with an error in a change of 20%, against a bar of 13% and 44% for predicting no change", "least_change_taken_as_resolved": "22%"}, "refractive index": {"bar": "missed, with an error in a change of 11%, against a bar of 3.5% and 22% for predicting no change", "least_change_taken_as_resolved": "13%"}, "mean bond length": {"bar": "missed, with an error in a change of 2.7% among films, against a bar of 2% and 22% for predicting no change", "least_change_taken_as_resolved": "4%"}, "mean coordination number": {"bar": "missed, with an error in a change of 13% (15% among films), against a bar of 10% and 69% for predicting no change", "least_change_taken_as_resolved": "17%"}}, "failed": {"Tauc gap, between like materials": "an error in a change of 29%, against a bar of 9% and 24% for predicting no change"}}, "atoms_in_the_cell": {"Ga": 5, "Ge": 17, "In": 5, "Te": 71}, "density_g_per_cm3": 5.438, "youngs_modulus_gpa": 21.45, "mean_coordination": 2.816, "mean_bond_length_angstrom": 2.737, "formation_energy_ev_per_atom": -0.016, "refractive_index": 4.306, "tauc_gap_ev": 0.599, "bulk_modulus_gpa": 14.455, "shear_modulus_gpa": 8.561, "electronic_dielectric_constant": 15.053, "hse06_gap_between_levels_at_gamma_ev": 0.901, "failures": [], "structure_from_the_learned_potential": {"cubic_cell_side_angstrom": 14.966, "positions_angstrom": {"Ga": [[7.224, 7.06, 14.821], [8.842, 0.616, 10.317], [4.558, 12.277, 8.518], [1.717, 9.567, 0.911], [2.062, 4.313, 7.693]], "Ge": [[14.939, 2.023, 10.029], [6.98, 9.867, 7.836], [9.117, 13.879, 2.958], [6.342, 1.003, 3.858], [7.101, 8.462, 3.559], [11.753, 8.601, 12.097], [10.645, 11.95, 7.272], [0.737, 11.641, 4.586], [13.15, 14.322, 3.881], [12.178, 5.516, 4.153], [12.718, 11.172, 9.713], [0.016, 1.355, 0.531], [14.122, 8.99, 12.623], [4.919, 3.122, 0.026], [14.357, 2.779, 5.001], [0.268, 5.214, 10.784], [8.143, 2.613, 7.797]], "In": [[3.102, 7.902, 12.286], [13.666, 7.588, 1.362], [0.323, 7.034, 4.835], [7.939, 11.189, 0.252], [3.745, 9.779, 4.765]], "Te": [[7.118, 13.912, 0.161], [0.801, 1.993, 7.549], [4.914, 7.27, 4.343], [4.032, 3.625, 9.306], [6.119, 10.409, 2.252], [1.91, 0.146, 14.028], [1.413, 7.198, 2.051], [0.525, 6.723, 12.967], [0.114, 10.435, 10.657], [8.631, 6.982, 2.103], [10.448, 3.833, 7.17], [2.927, 2.599, 2.817], [11.366, 6.865, 10.195], [5.316, 14.698, 9.25], [12.134, 5.826, 14.885], [5.85, 3.616, 6.686], [13.039, 3.866, 10.266], [11.407, 0.306, 10.938], [6.19, 13.511, 2.984], [8.1, 13.772, 12.149], [6.974, 6.847, 10.336], [8.871, 1.194, 4.464], [1.913, 12.395, 8.513], [2.557, 11.415, 2.665], [14.586, 14.629, 11.117], [11.86, 9.669, 7.735], [7.49, 2.892, 13.876], [12.481, 8.121, 3.859], [9.929, 11.947, 4.742], [1.235, 9.538, 6.203], [6.172, 3.293, 2.465], [8.724, 8.94, 5.606], [13.114, 11.712, 4.218], [4.82, 6.07, 0.292], [2.478, 5.03, 5.231], [14.156, 10.138, 0.047], [3.8, 0.378, 1.021], [8.52, 14.936, 7.727], [2.359, 14.464, 10.334], [8.734, 2.517, 1.521], [3.485, 9.982, 14.048], [5.526, 11.564, 6.163], [1.53, 13.853, 5.747], [13.514, 4.043, 2.54], [11.075, 11.078, 11.739], [12.223, 1.055, 5.623], [3.319, 8.764, 9.63], [9.711, 4.775, 4.613], [0.58, 0.084, 3.269], [5.35, 14.165, 11.993], [11.192, 1.707, 13.418], [1.972, 3.225, 11.385], [11.473, 13.387, 14.77], [9.094, 8.456, 9.56], [1.006, 6.539, 8.725], [4.722, 1.159, 5.901], [5.617, 7.137, 7.864], [7.946, 3.036, 10.35], [10.596, 11.164, 1.165], [8.674, 5.436, 13.338], [5.391, 10.558, 10.293], [7.371, 9.239, 13.318], [12.516, 13.475, 8.412], [13.724, 2.684, 13.568], [8.561, 11.99, 8.823], [4.544, 5.494, 12.551], [7.997, 6.41, 6.548], [11.637, 0.211, 1.925], [13.457, 5.188, 6.379], [10.426, 7.943, 14.196], [1.413, 3.644, 0.787]]}}, "structure_relaxed_by_dft": {"cubic_cell_side_angstrom": 15.074, "positions_angstrom": {"Ga": [[7.313, 7.264, 14.92], [8.954, 0.669, 10.549], [4.311, 12.238, 8.565], [1.795, 9.412, 0.83], [2.018, 4.148, 7.688]], "Ge": [[15.03, 1.918, 10.119], [7.055, 10.027, 7.723], [9.272, 14.253, 2.835], [6.493, 1.07, 3.948], [7.062, 8.516, 3.665], [11.95, 8.721, 12.19], [10.826, 12.214, 7.429], [0.616, 11.596, 4.397], [13.237, 14.491, 3.774], [12.03, 5.493, 4.1], [13.017, 11.333, 9.768], [14.973, 0.975, 0.404], [14.339, 9.089, 12.662], [4.866, 3.292, 0.204], [14.51, 2.932, 5.027], [0.134, 5.186, 10.722], [8.126, 2.635, 8.091]], "In": [[3.058, 7.769, 12.191], [13.746, 7.572, 1.307], [0.221, 6.958, 4.779], [8.041, 11.311, 0.433], [3.615, 9.625, 4.894]], "Te": [[7.304, 14.062, 0.222], [0.728, 1.833, 7.632], [4.973, 7.182, 4.519], [3.935, 3.536, 9.449], [6.076, 10.406, 2.254], [1.963, 0.061, 13.938], [1.372, 7.052, 1.994], [0.474, 6.722, 12.92], [0.335, 10.624, 10.765], [8.681, 7.146, 2.172], [10.25, 3.963, 7.268], [2.959, 2.465, 2.737], [11.502, 6.996, 10.286], [5.275, 14.596, 9.294], [12.282, 5.865, 14.799], [5.928, 3.604, 6.92], [13.064, 3.706, 10.3], [11.526, 0.548, 11.154], [6.187, 13.731, 3.0], [8.299, 13.846, 12.324], [7.147, 6.892, 10.664], [9.054, 1.352, 4.456], [1.731, 12.74, 8.553], [2.635, 11.199, 2.644], [14.764, 14.699, 11.421], [12.089, 9.91, 7.759], [7.43, 3.084, 14.031], [12.514, 8.1, 3.8], [10.127, 12.567, 4.93], [1.041, 9.479, 6.136], [6.229, 3.39, 2.585], [8.733, 9.404, 5.542], [13.003, 11.921, 4.309], [4.902, 6.255, 0.167], [2.397, 4.941, 5.212], [14.351, 10.126, 0.046], [3.883, 0.407, 0.89], [8.613, 0.065, 7.979], [2.437, 14.521, 10.681], [8.722, 2.681, 1.468], [3.382, 9.925, 13.908], [5.293, 11.588, 6.195], [1.532, 13.788, 5.551], [13.556, 4.027, 2.564], [11.317, 11.205, 11.754], [12.443, 1.108, 5.579], [3.517, 8.69, 9.437], [9.375, 5.06, 4.749], [0.618, 14.772, 2.993], [5.528, 13.835, 11.953], [11.195, 2.073, 13.511], [1.893, 3.254, 11.442], [11.69, 13.34, 14.92], [9.248, 8.582, 9.608], [0.977, 6.411, 8.645], [4.865, 1.212, 6.007], [5.572, 7.082, 8.357], [8.028, 3.093, 10.622], [10.695, 11.281, 1.343], [8.812, 5.607, 13.51], [5.156, 10.696, 10.518], [7.594, 9.484, 13.454], [12.701, 13.699, 8.596], [13.883, 2.662, 13.672], [8.623, 12.048, 8.828], [4.657, 5.473, 12.563], [9.245, 6.947, 6.945], [11.701, 0.302, 1.788], [13.418, 5.173, 6.32], [10.566, 8.037, 14.271], [1.075, 3.374, 0.903]]}}, "run_times": ["melt and quench on a learned NEP in LAMMPS, and an anneal on PET-MAD-S 1.6, 6 runs (98 to 102 atoms): 748 to 1,162 s each on 4 vCPUs (AMD EPYC).", "r²SCAN+rVV10 relaxation in VASP, 6 runs (98 to 102 atoms): 801 to 3,807 s each on 16 vCPUs (AMD EPYC, Intel Xeon).", "r²SCAN response to a field in VASP, 2 runs (98 atoms): 4,882 to 5,656 s each on 16 vCPUs (AMD EPYC).", "r²SCAN+rVV10 force constants in VASP, 2 runs (98 atoms): 696 to 934 s each on 16 vCPUs (AMD EPYC).", "r²SCAN+rVV10 elastic constants in VASP, 6 runs (98 to 102 atoms): 880 to 1,530 s each on 16 vCPUs (AMD EPYC, Intel Xeon).", "HSE06 levels in VASP, 4 runs (98 to 102 atoms): 176 to 241 s each on 16 vCPUs (AMD EPYC).", "r²SCAN optical spectrum in VASP, 4 runs (98 to 102 atoms): 545 to 875 s each on 16 vCPUs (AMD EPYC).", "r²SCAN response to a field in VASP, with no result, 2 runs: 118 to 10,289 s each on 16 vCPUs (AMD EPYC)."]}